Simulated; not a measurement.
{"formula": "Cd2Zn2Te3Se", "space_group": "C2", "property": "band gap", "method": {"name": "HSE06, without phonons or spin–orbit coupling, but for the values that name the coupling", "program": "dft", "known_error": "In our tests on 150 semiconductors to which it gave 1 to 4 eV, HSE06 missed the measured gap by 0.3 eV on average, and was up to about 1 eV too narrow in ionic ones."}, "notes": ["The change that spin–orbit coupling makes to the gap is from HSE06 made self-consistent with it.", "In our tests on 16 gaps under 4 eV, HSE06 with the coupling was 0.2 eV narrower than measured on average, and it can be 1 eV narrower in an ionic crystal."], "structure": {"cell": {"a": 13.676, "b": 6.226, "c": 6.217, "beta": 116.58}, "sites": [["Cd", "4c", 0.1208, 0, 0.8605], ["Zn", "4c", 0.12, 0.4765, 0.3826], ["Te", "2a", 0, 0.7111, 0], ["Te", "4c", 0.2501, 0.2361, 0.275], ["Se", "2b", 0, 0.2626, 0.5]], "relaxed_in": "r²SCAN+rVV10", "starting_structure": "a calculated one from the Open Quantum Materials Database"}, "values": {"band_gap_eV": 1.76, "gap_type": "direct", "valence_top_at": "Γ", "conduction_bottom_at": "Γ", "least_direct_gap_eV": 1.76, "band_gap_with_spin_orbit_eV": 1.52, "least_direct_gap_with_spin_orbit_eV": 1.52}, "ground_state": {"method": "r²SCAN+rVV10", "program": "dft", "energy_above_hull_meV_per_atom": 23, "band_gap_eV": 1.31, "band_gap_with_spin_orbit_eV": 1.1, "magnetic_order": "none"}, "run_times": {"this_property": ["HSE06 single point, 2 runs (8 atoms): 32 s (16 k-points) and 68 s (75 k-points) on 16 vCPUs (AMD EPYC).", "HSE06+SOC single point (8 atoms, 16 k-points): 89 s on 16 vCPUs (AMD EPYC).", "Together these used 50 vCPU-minutes."]}}